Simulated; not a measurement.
{"formula": "CdCr2O4", "space_group": "Fd-3m", "property": "the optical frequencies, with the atoms that move in each", "method": {"name": "lattice dynamics at Γ, starting from the crystal as relaxed in PBE", "program": "our DFT code", "run_in": "PBE", "as_run": ["Our DFT code calculated the vibrations at Γ by perturbation theory in PBE, for the relaxed crystal, in its magnetic order and averaged over that order's domains."], "in_general": "The harmonic frequencies at the zone centre of the primitive cell are calculated in the ground state's own method and magnetic order, for a metal or an insulator. They leave out the longitudinal shift, anharmonicity and the rest of the zone, so they can't show that a crystal is stable. Against 15 or more crystals' measurements, r²SCAN's and HSE06's highest frequency was typically 2 or 3% off, more if soft. Our DFT code gives the force constants, or VASP the forces on displaced atoms, from which our own scripts take them. The scripts impose the crystal's symmetry and the acoustic sum rule, and find the modes."}, "notes": ["Our DFT code calculated the vibrations at Γ by perturbation theory in PBE, for the relaxed crystal, in its magnetic order and averaged over that order's domains."], "values": {"lowest_optical_vibration_at_Γ_in_cm⁻¹": 125, "highest_vibration_at_Γ_without_the_longitudinal_shift_in_cm⁻¹": 643}, "structure": {"origin_choice": 2, "cell": {"a": 8.673}, "sites": [["Cd", "8a", 0.125, 0.125, 0.125], ["Cr", "16d", 0.5, 0.5, 0.5], ["O", "32e", 0.2688, 0.2688, 0.2688]], "relaxed_in": "PBE", "starting_structure": "a measured one from the Crystallography Open Database"}, "notes_on_the_results": {"notes": ["Optical vibrations at Γ in cm⁻¹, each with the element that has the largest share of its kinetic energy: 125 (×3, 97% Cd), 136 (×3, 50% Cd), 191 (×3, 75% Cr), 269 (×2, 99% Cr), 326 (×3, 82% Cr), 376 (×3, 100% O), 385 (×3, 75% O), 410 (97% Cr), 412 (×2, 100% O), 421 (×2, 99% O), 427 (×3, 66% O), 456 (×3, 98% O), 552 (×3, 98% O), 558 (×3, 84% O), 616 (97% O), 643 (100% O). In a polar crystal these are the transverse frequencies.", "Each element's frequency in cm⁻¹, if one of its atoms moved in every primitive cell, all in step, with the other atoms held, as a root mean square over sites and directions: Cd 151, Cr 305 and O 455. The root mean square of all the frequencies at Γ, with the three acoustic ones as zero, is 385 cm⁻¹."]}, "run_times": {"this_calculation": ["Our DFT code, PBE DFPT Γ-point phonons with their ground state (28 atoms, 64 k-points, spin-polarised): 11 min on 16 vCPUs (AMD EPYC)."]}}